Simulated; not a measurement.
{"step": "Nb(CH3)3Cl2* + H* → Nb(CH3)3Cl* + HCl*", "covered_by": "H*, 15 in the cell, or 9.8 a nm²", "face": "NbSi₂(10-12)", "about": "Part of a network of reactions for the thermal atomic layer deposition of NbSi2 on itself. The slab was cut from the crystal at rev-vdW-DF2's lattice (a = 4.810, c = 6.607 Å), and is 7.6 Å thick, with its lowest 52% of atoms held and Si outermost. In rev-vdW-DF2 it had the lowest surface energy, by only 1 to 3%, of 24 endings of 6 low-index faces that aren't polar, each in its smallest cell, at chemical potentials midway between those of the film's equilibria with its two neighbouring solids. In rev-vdW-DF2's tests of this slab with Cl, CO and an adatom, a finer k-mesh than the energies' moved an energy of adsorption by up to 0.006 eV (0.5%), a wider cell (where the site was the same) by 0.01 eV (1.0%), and more held layers by 0.03 eV (2.5%), where the percentages are of those energies' mean size.", "method": "Plane-wave PAW DFT in our DFT code. rev-vdW-DF2 made the structures and vibrations, from starts that learned potentials proposed, and r²SCAN+rVV10, optB88-vdW and RPBE are single points on those structures. optB88-vdW is close kin to rev-vdW-DF2, so their agreement shows little. RPBE has no dispersion, so it binds large fragments too weakly, to the slab and to each other. A star marks what is adsorbed. Energies are electronic, with no zero-point energy unless they say so. PET-MAD ran with D3 dispersion. The slab is Nb27Si60, with its lowest 45 atoms held, in a cell of 1.53 nm² by 25 Å, with a dipole correction. Its k-mesh is 2×2 shifted for structures and 3×3 shifted for energies, which are extrapolated from a Gaussian smearing of 0.2 eV. Each energy had a search for lower electronic states. rev-vdW-DF2's also tested for a magnet, and the other methods have spin only where it found one. In a bond or a structure the slab's atoms are marked (s) and the layer's (l), and z is from the slab's highest atom under the layer alone. Atoms count as bonded within 1.22 times the sum of their covalent radii plus 0.1 Å, and hollows of different stacking aren't told apart. Wavenumbers are with the slab held still, so by the reduced mass the stretch of a bond to one of its atoms is too low, by up to about half where that atom is much the lighter. The layer is held still too, so the stretch of a heavy atom's bond to one of its light atoms can be several times too low. The layer's copies are spectators, and whatever the equation names is added to them. Every structure has that same count, which stay whole on the slab but are arranged anew, and its energy is taken against the layer alone, as its own search arranged it, which needn't be the lowest way. What is added can squeeze the spectators into the rest of a small cell, which can cost more than on a wide face at this coverage. Only a metal atom that is added, bare or in a complex, may bond to spectators, and not if one of its ligands is their like. Any other bond to one counts as another species, and so as another step. Whether such a layer would form, or last at a process's temperature, isn't tested here. Each reactant and product is at its lowest found, in a cell of its own with the whole layer. But Nb(CH3)3Cl2* was sought by landing the free molecule, so a lower form may lie behind a barrier. A path may pass through such a form, and the values still count from the given one.", "the_layer_alone_in_rev-vdW-DF2": {"copies_by_their_bonds": {"H to 1 Nb and 1 Si": 12, "H to 1 Si": 3}}, "search": "The learned potential PET-MAD began 18 scans and 40 guesses with the bonds half made, tried tops in 112 further arrangements of the spectators, and refined the lowest. DFT tried 2 of its lowest paths, and a lower one may exist. Moves between sites, of the spectators too, are taken to be faster than the step.", "known_errors": ["Against 15 barriers of small molecules on Ru, Rh, Ir and NiAl, derived from measurements (three are those of functionals that match molecular beams, one of them RPBE), the mean absolute error was 0.41 eV (46% of the mean size) in rev-vdW-DF2, 0.50 (55%) in r²SCAN+rVV10, 0.35 (39%) in optB88-vdW and 0.16 (18%) in RPBE. On average rev-vdW-DF2 put the 7 from the gas 0.56 eV (77%) too low, the 5 splittings on the surface 0.29 eV (31%) too low and the 3 recombinations 0.28 eV (22%) too high. In rev-vdW-DF2, 29 differences between them of over 0.2 eV (0.87 on average) were 58% off, and 86% had the right sign. So rev-vdW-DF2 missed our pass mark (0.2 eV and 25%, with differences under 50% off and 85% right in sign). RPBE met it. Trends between faces are barely tested. No measured case had a halogen, a precursor or a large ligand, or was on Mo or a silicide.", "In all 26 whole reactions that were checked against tabulated enthalpies (of metal halides, carbonyls and RuO₄), all four methods put the way from the gaseous precursor to the film too far uphill, by a mean 1.6 to 1.9 eV a molecule (47% to 57% of the mean size). Their spread doesn't show this error, and how it's shared among the steps is unknown.", "That check is of clean faces. Among spectators only two values were checked, water's binding among O on Ru and CO's barrier to burning among O on Rh (with 0.44 of a layer, against the measured 0.5), and the mean absolute error was 0.18 eV (20% of the mean size) in rev-vdW-DF2, 0.33 (37%) in r²SCAN+rVV10, 0.18 (21%) in optB88-vdW and 0.27 (30%) in RPBE. These are too few for a pass.", "A lower arrangement may exist. A fragment that is no step's reactant has seldom had such a start.", "Of 161 random states and tops on covered faces, a search twice as long from another seed found one lower by over 0.1 eV for 29 (18%), by 1.12 eV at most, and only a higher one for 25. It found one for 1 of the 2 that had none.", "In 14 random cases with no spin in the narrower cells, VASP's r²SCAN+rVV10 gave the saddles' heights over their two ends within 0.008 eV of this program's on average (1.0% of their mean size), and 0.04 eV at worst."], "outcome": "The top is a saddle that was converged on DFT's forces, with a negative curvature along its mode. DFT relaxations from its two sides gave the structures before and after it. Those could stop at 0.05 eV/Å, so either may be a shelf and no true minimum. It's the highest point of a path of several stages, not all of which DFT followed.", "top_above_the_reactants_eV": {"covered": {"rev-vdW-DF2": 1.68, "r²SCAN+rVV10": 1.76, "optB88-vdW": 1.7, "RPBE": 1.46, "range": "0.30 eV, 18% of their mean size (0.08 eV without RPBE)"}}, "rates": {"about": "By transition-state theory, at kT/h over the highest in free energy of the top and the two sides, with no tunnelling, diffusion or count of equivalent paths. Where two fragments meet, a constant is per site, and is to be multiplied by both coverages. The adsorbate's atoms vibrate harmonically on a rigid slab, with imaginary modes and those under 50 cm⁻¹ raised to that, which understates the entropy of what is loosely bound. They leave out the layer's own vibrations and the entropy of its arrangements. The products apart have no energy here, so no rise to them is counted.", "°C": [200, 300, 400], "forward": {"rev-vdW-DF2_zero_point_change_to_the_top_eV": -0.04, "rev-vdW-DF2_prefactor_over_the_top_at_300_°C_per_s": "2.3e+13", "log10_rate_constant_per_s": {"rev-vdW-DF2": [-4.2, -1.1, 1.1], "r²SCAN+rVV10": [-5.0, -1.7, 0.6], "optB88-vdW": [-4.4, -1.2, 1.0], "RPBE": [-1.8, 0.9, 2.8], "range": [3.2, 2.6, 2.2], "range_without_RPBE": [0.8, 0.6, 0.5]}}}, "in_rev-vdW-DF2": {"apart": {"Nb(CH3)3Cl2*": "Nb to 3 Nb and 3 Si; C to 1 Si; C to 1 Nb; H to 1 Nb; Cl to 1 Nb (×2)", "H*": "H to 1 Nb and 1 Si"}, "along_the_path": {"before": {"eV_against_the_top_on_the_structures_mesh": -1.16, "parting_Nb1–Cl14_Å": 2.57, "forming_Cl14–H16_Å": 2.33, "bonded": "Nb to 3 Nb and 3 Si; C to 1 Si; C to 1 Nb; Cl to 1 Nb (×2); H to 2 Nb and 1 Si"}, "top": {"eV_against_the_top_on_the_structures_mesh": 0.0, "parting_Nb1–Cl14_Å": 2.77, "forming_Cl14–H16_Å": 1.4, "bonded": "Nb to 3 Nb and 3 Si; C to 1 Si; C to 1 Nb; Cl to 1 Nb"}, "after": {"eV_against_the_top_on_the_structures_mesh": -0.01, "parting_Nb1–Cl14_Å": 2.91, "forming_Cl14–H16_Å": 1.34, "bonded": "Nb to 3 Nb and 3 Si; C to 1 Si; C to 1 Nb; Cl to 1 Nb"}}, "at_the_top": {"bonds_to_the_slab_Å": {"Nb1–Si(s)": [2.52, 2.54, 3.27], "Nb1–Nb(s)": [3.26, 3.27, 3.57], "C6–Si(s)": [1.96], "C10–Nb(s)": [2.41], "Cl15–Nb(s)": [2.55]}, "own_bonds_Å": {"Nb1–C2": 2.3, "Nb1–C6": 2.53, "Nb1–H9": 2.15, "Nb1–C10": 2.44, "Nb1–H12": 2.01, "Nb1–Cl14": 2.77, "Nb1–Cl15": 2.5, "Cl14–H16": 1.4}, "bader_charge_e": -0.78, "bader_charges_e": {"Nb1": 1.4, "C2": -0.35, "C6": -0.72, "C10": -0.49, "Cl14": -0.37, "Cl15": -0.6}, "work_function_eV": {"the_layer_alone": 4.55, "with_it": 4.45}, "wavenumbers_cm-1": "21i 86 99 104 118 154 164 173 186 207 212 237 255 277 286 295 305 346 361 391 434 473 482 613 667 711 729 732 742 1182 1266 1283 1329 1345 1399 1410 1411 1468 1580 2611 2771 2922 2931 2953 2990 3001 3016 3021", "to_the_nearest_spectators_Å": ["H16–H(l) 2.00", "H13–H(l) 2.19", "H7–H(l) 2.20"], "structure_Å": "Nb1 0.00 0.00 1.15; C2 0.04 -0.07 3.46; H3 -0.91 0.16 3.97; H4 0.28 -1.13 3.65; H5 0.83 0.53 3.93; C6 -2.11 1.38 1.42; H7 -2.04 2.46 1.63; H8 -3.15 1.04 1.48; H9 -1.60 0.89 2.29; C10 0.98 2.23 1.36; H11 1.99 2.52 1.69; H12 0.73 1.54 2.22; H13 0.31 3.08 1.56; Cl14 -1.95 -1.78 2.01; Cl15 2.36 -0.64 1.69; H16 -1.75 -2.78 1.06; Si(s) 0.25 -0.32 -2.09; Nb(s) -2.16 -1.39 -1.33; Nb(s) 0.97 2.19 -1.05; Nb(s) 2.47 -0.74 -0.86; Si(s) -1.59 1.15 -0.46; Si(s) 0.16 -2.11 -0.21; H(l) -2.02 -4.72 0.65; H(l) -0.51 3.33 -0.46; H(l) -3.34 4.23 1.46"}}, "doubts": ["Some of these results are doubtful; see the notes after them."], "notes_on_the_results": {"doubts": ["Past the top the new bond has formed, but the products are still joined. DFT didn't follow the rest of the way, so the barrier may be too low."]}, "run_times": ["a search for a fragment's layers with the learned potential PET-MAD (123 atoms): 2,771 s on 16 vCPUs (AMD EPYC).", "anneals by molecular dynamics, and relaxations with a learned potential, and not DFT (102 atoms): 114 s on one shared H100.", "relaxations with a learned potential, and not DFT (102 atoms): 1 s on one shared H100.", "rev-vdW-DF2 relaxation of a slab in our DFT code, 5 runs (102 atoms): 50 to 227 s each on 16 vCPUs (AMD EPYC, Intel Xeon).", "rev-vdW-DF2 single point on a slab in our DFT code, with a search for lower electronic states, 4 runs (102 to 118 atoms): 20 to 352 s each on 16 vCPUs (AMD EPYC, Intel Xeon).", "a search for a fragment's poses with the learned potential PET-MAD (102 atoms): 1,352 s on 16 vCPUs (AMD EPYC).", "a search for a step's saddles with the learned potential PET-MAD, 2 runs (103 to 118 atoms): 1,813 to 3,641 s each on 16 vCPUs (Intel Xeon).", "a search for a fragment's poses among spectators with the learned potential PET-MAD (117 atoms): 981 s on 16 vCPUs (Intel Xeon).", "rev-vdW-DF2 search for a saddle and its ends in our DFT code, with the learned potential PET-MAD choosing the steps (118 atoms): 5,651 s on 16 vCPUs (Intel Xeon).", "r²SCAN+rVV10 single point on a slab in our DFT code, with a search for lower electronic states, 2 runs (102 to 118 atoms): 203 to 248 s each on 16 vCPUs (AMD EPYC, Intel Xeon).", "optB88-vdW single point on a slab in our DFT code, with a search for lower electronic states, 2 runs (102 to 118 atoms): 44 to 113 s each on 16 vCPUs (AMD EPYC, Intel Xeon).", "RPBE single point on a slab in our DFT code, with a search for lower electronic states, 2 runs (102 to 118 atoms): 34 to 139 s each on 16 vCPUs (AMD EPYC, Intel Xeon).", "rev-vdW-DF2 force constants of an adsorbate by finite differences in our DFT code, 3 runs (118 atoms): 440 to 1,916 s each on 16 vCPUs (AMD EPYC, Intel Xeon)."]}